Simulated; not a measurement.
{"formula": "HgCdS2", "space_group": "R3m", "property": "lattice thermal conductivity", "of": {"temperature_K": 300}, "method": {"name": "the phonons' Boltzmann equation with three-phonon, four-phonon and isotope scattering, and wave-like tunnelling between branches, on forces from r²SCAN+rVV10", "program": "The DFT code, phono3py 4.13 and FourPhonon 1.3, with our own scripts for the force constants", "known_error": "In our test of r²SCAN near 300 K on 7 crystals with such strongly damped phonons, it was typically a factor of 1.4 from the measured value, and mostly too low."}, "notes": ["Hg and Cd are ordered here on sites with like surroundings, over which a real sample may mix them at random. The conductivity is the ordered model's. Scattering by disorder is left out, so the disordered alloy's may be several times lower, above all where it mixes unlike masses.", "The conductivity is a mean over directions, for the perfect lattice as it is at 0 K, whether or not that survives to this temperature.", "The force constants were fitted to the forces in 150 randomly displaced supercells, with Born charges found by perturbation theory with r²SCAN.", "The strongest bonds set the cubic forces' share, which says little of a loosely held atom.", "The carriers' medians are weighted by the heat that each mode carries, and that of the free path needn't be the product of the other two. These medians follow whichever modes still carry the heat, so more scattering can raise them.", "Branches are counted from the lowest at each wavevector.", "The phonons' mesh has 3,249 wavevectors, and a listed mode's share of the heat is that of all its equivalent wavevectors together. The modes nearest Γ also stand for the longer waves that the mesh misses, so their shares, and those of the lowest frequencies, depend on the mesh. The four-phonon rates are sampled at random, so the lifetime and share of a mode that is scattered mostly that way can be far off.", "Tunnelling between branches is in the conductivity, and is left out of the shares of the heat and of the medians.", "An element's sites are numbered in the order in which the structure lists them.", "Wavevectors q are in the reciprocal axes of the conventional cell.", "The values leave out spin–orbit coupling."], "caution": "Some of these results are doubtful; see the notes after them.", "values": {"conductivity_W_per_m_K": 1.2, "conductivity_by_axis_W_per_m_K": {"a": 1.4, "b": 1.4, "c": 0.87}, "isotopically_pure_conductivity_W_per_m_K": 1.3, "conductivity_in_100_nm_grains_W_per_m_K": 1.1, "conductivity_by_axis_within_one_100_nm_grain_W_per_m_K": {"a": 1.3, "b": 1.3, "c": 0.65}, "frequency_below_which_heat_is_carried_in_100_nm_grains_cm-1": {"50%": 53, "90%": 119}, "percent_of_heat_by_the_lowest_three_branches_in_100_nm_grains": 34, "lattice_thermal_diffusivity_mm2_per_s": 0.82, "isochoric_heat_capacity_MJ_per_m3_K": 1.53, "heat_carriers": {"median_free_path_nm": 7.4, "median_speed_km_per_s": 1.4, "median_lifetime_ps": 4.9, "percent_of_heat_capacity_that_carries_half_the_heat": 3.8}, "frequency_below_which_heat_is_carried_cm-1": {"50%": 47, "90%": 116}, "percent_of_heat_by_frequency_cm-1": {"0 to 20": 24, "20 to 40": 17, "40 to 60": 23, "60 to 80": 13, "80 to 100": 8, "100 to 120": 8, "120 to 140": 3, "over 140": 5}, "percent_of_heat_by_branch": {"1": 10, "2": 17, "3": 15, "4": 19, "5": 24, "6": 10, "7 to 12": 5}, "modes_that_carry_the_most_heat": [{"branch": 2, "at": "q = (1/19, 0, 0)", "equivalent_wavevectors": 6, "frequency_cm-1": 8, "speed_km_per_s": 1.9, "lifetime_ps": 140, "percent_of_heat": 5.5}, {"branch": 3, "at": "q = (1/19, 0, 0)", "equivalent_wavevectors": 6, "frequency_cm-1": 18, "speed_km_per_s": 3.5, "lifetime_ps": 18, "percent_of_heat": 2.5}, {"branch": 3, "at": "q = (0, 0, 1/3)", "equivalent_wavevectors": 2, "frequency_cm-1": 21, "speed_km_per_s": 3.8, "lifetime_ps": 26, "percent_of_heat": 1.9}, {"branch": 2, "at": "q = (0, 1/19, 1/3)", "equivalent_wavevectors": 6, "frequency_cm-1": 14, "speed_km_per_s": 2.2, "lifetime_ps": 32, "percent_of_heat": 1.8}, {"branch": 1, "at": "q = (1/19, 0, 0)", "equivalent_wavevectors": 6, "frequency_cm-1": 7, "speed_km_per_s": 1.4, "lifetime_ps": 80, "percent_of_heat": 1.8}, {"branch": 1, "at": "q = (1/19, 0, 1/3)", "equivalent_wavevectors": 6, "frequency_cm-1": 10, "speed_km_per_s": 1.5, "lifetime_ps": 55, "percent_of_heat": 1.4}, {"branch": 1, "at": "q = (1/19, 1/19, 1/3)", "equivalent_wavevectors": 12, "frequency_cm-1": 13, "speed_km_per_s": 1.4, "lifetime_ps": 27, "percent_of_heat": 1.0}, {"branch": 3, "at": "q = (1/19, 0, 1/3)", "equivalent_wavevectors": 6, "frequency_cm-1": 24, "speed_km_per_s": 2.8, "lifetime_ps": 11, "percent_of_heat": 0.9}], "heat_capacity_weighted_anharmonic_linewidth_percent_of_frequency": 5.7, "that_linewidth_without_four_phonon_scattering_percent": 3.2, "cubic_forces_at_classical_thermal_displacements_percent_of_harmonic": 26, "four_phonon_percent_of_heat_carrying_phonons_scattering": 38, "tunnelling_percent_of_conductivity": 9}, "structure": {"cell": {"a": 4.156, "c": 20.303}, "sites": [["Hg", "3a", 0, 0, 0], ["Cd", "3a", 0, 0, 0.4991], ["S", "3a", 0, 0, 0.1258], ["S", "3a", 0, 0, 0.624]], "relaxed_in": "r²SCAN+rVV10", "starting_structure": "a calculated one from the Alexandria database"}, "ground_state": {"method": "r²SCAN+rVV10", "program": "dft", "energy_above_hull_meV_per_atom": 25, "magnetic_order": "none"}, "notes_on_the_results": {"notes": ["The conductivity would be 79% higher without four-phonon scattering, and 3% lower in the relaxation-time approximation. The rise without four-phonon scattering is more than those collisions' share suggests, partly since it rests on modes with little other scattering, which are sampled coarsely.", "Our own correction for the longest sound waves, which phono3py's mesh samples poorly, gives 7% of the conductivity.", "The grains' walls are taken to scatter every phonon. The conductivity in grains includes 0.11 W/(m K) of tunnelling, which was calculated again with the walls' scattering added to the modes' widths. The values by axis within one grain include tunnelling.", "Tunnelling isn't calculated again for the mean values without four-phonon scattering and with one isotope of each element, but is held at 0.11 W/(m K).", "By the fitted force constants, the lowest optical mode at Γ is 26 cm⁻¹, moving the atoms mostly perpendicular to c, with 49% of its kinetic energy on Cd, 37% on Hg and 14% on S (12% on S1); and the lowest mode of the waves that double the cell, at q = (0, 1/2, 1), is 18 cm⁻¹, moving the atoms mostly perpendicular to c, with 93% of its kinetic energy on Hg. Under 40 cm⁻¹ the fit can be off by tens of cm⁻¹, and can hide a weak instability. A mode can be low because its atoms are heavy, so these shares needn't show which atom is held most loosely.", "At 300 K its phonons are strongly damped. Heat then also shifts their frequencies, which is left out, and can change the value by a third or more.", "A separate calculation of its harmonic spectrum, by frozen waves, found no imaginary mode at its own wavevectors.", "The remaining notes are on the crystal's structure and ground state.", "In r²SCAN+rVV10, a gap as narrow as this crystal's is often half the real one, or less."]}, "run_times": {"this_property": ["Drawing of randomly displaced supercells: 1 s on 4 vCPUs (AMD EPYC).", "r²SCAN+rVV10 single point, 150 runs: from 7 s (20 atoms, 36 k-points) to 50 s (32 atoms, 75 k-points) on 16 vCPUs, summing to 40 min.", "r²SCAN+rVV10 single point, 4 runs (16 atoms, 3×3×3 k-mesh): 13 to 14 s each on 4 vCPUs (AMD EPYC), summing to 55 s.", "r²SCAN DFPT permittivity and Born charges with their ground state (4 atoms, 392 k-points, further k-points of its own for the field's response): 17 s on 16 vCPUs (Intel Xeon).", "phono3py and FourPhonon, phonon Boltzmann transport with three-phonon scattering and randomly sampled four-phonon processes, after a fit of force constants to given forces (4 atoms, 3,249 three-phonon q-points): 2.2 min on 16 vCPUs (AMD EPYC).", "Together these used 11 vCPU-hours."]}}